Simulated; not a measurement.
{"formula": "C18H14N4O3", "space_group": "P-1", "property": "relaxed structure and formation energy", "method": {"name": "r²SCAN+rVV10", "program": "dft", "known_error": "On molecular and organic crystals with hydrogen in our tests, none with a Hubbard U, it put 14 formation energies 0.1 eV per atom below their measured enthalpies, and made volumes 5% too small, on average. Its competing phases and elements may have used any of our builds. Put on one zero, their energies agreed within 0.13 meV per atom in nine of ten, but about one magnetic run in fifty ended in another state."}, "notes": ["The hull is built from a list of measured and predicted phases of these elements, in the same method. Most of those were relaxed by a learned potential and then loosely by DFT, which in a few left the potential's cell as it was.", "The formation energy leaves out zero-point energy, which matters with so much hydrogen.", "The cohesive energy is relative to free atoms, and not to free molecules.", "An organic compound can lie far above the hull and still keep, since its bonds change only over high barriers.", "The groups are judged by their atoms' distances, and leave out bonds to metals.", "A label such as C1 counts that element's sites, in the structure's order.", "The formation energy is relative to graphite, H₂ molecules, O₂ molecules and N₂ molecules.", "Our list of phases has no other structure of this formula, so none was compared.", "In a crystal of molecules, the gap in r²SCAN+rVV10 was typically 35 to 45% narrower than by G₀W₀ in our tests."], "structure": {"cell": {"a": 5.436, "b": 12.215, "c": 12.503, "alpha": 69.22, "beta": 87.63, "gamma": 77.28}, "sites": [["C", "2i", -0.007, 0.0507, 0.1467], ["C", "2i", 0.001, 0.8123, 0.2291], ["C", "2i", 0.0163, 0.5823, 0.7191], ["C", "2i", 0.0549, 0.3927, 0.3947], ["C", "2i", 0.1031, 0.49, 0.1929], ["C", "2i", 0.1667, -0.0013, 0.8965], ["C", "2i", 0.1686, 0.8539, 0.2769], ["C", "2i", 0.1689, 0.9763, 0.2355], ["C", "2i", 0.2475, 0.441, 0.4188], ["C", "2i", 0.2946, 0.5395, 0.216], ["C", "2i", 0.2997, 0.0052, 0.5923], ["C", "2i", 0.3119, 0.1479, 0.2602], ["C", "2i", 0.3413, 0.0246, 0.2849], ["C", "2i", 0.3527, 0.6351, 0.0077], ["C", "2i", 0.366, 0.513, 0.3305], ["C", "2i", 0.4076, 0.6227, 0.1229], ["C", "2i", 0.4571, 0.0508, 0.6398], ["C", "2i", 0.4732, 0.1911, 0.3086], ["H", "2i", -0.0036, 0.7178, 0.2611], ["H", "2i", 0.0205, 0.8535, 0.89], ["H", "2i", 0.0436, 0.5091, 0.1051], ["H", "2i", 0.1495, 0.7227, 0.5454], ["H", "2i", 0.1633, 0.6202, 0.7387], ["H", "2i", 0.1411, 0.0584, 0.5334], ["H", "2i", 0.1607, 0.2133, 0.2037], ["H", "2i", 0.3029, 0.9419, 0.9657], ["H", "2i", 0.293, 0.7901, 0.3471], ["H", "2i", 0.2904, 0.1855, 0.9165], ["H", "2i", 0.3016, 0.4206, 0.5074], ["H", "2i", 0.417, 0.1473, 0.6166], ["H", "2i", 0.4601, 0.2852, 0.2922], ["H", "2i", 0.5161, 0.5499, 0.3488], ["O", "2i", 0.0544, 0.6777, 0.5169], ["O", "2i", 0.1875, 0.8448, 0.5692], ["O", "2i", 0.3683, 0.2371, 0.9499], ["N", "2i", 0.1625, 0.1164, 0.8573], ["N", "2i", 0.2993, 0.6461, 0.9153], ["N", "2i", 0.336, 0.8849, 0.6177], ["N", "2i", 0.458, 0.3113, 0.8558]], "relaxed_in": "r²SCAN+rVV10", "before_relaxation": {"source": "a measured one from the Crystallography Open Database", "space_group": "P-1", "cell": {"a": 5.584, "b": 12.341, "c": 12.622, "alpha": 69.29, "beta": 89.33, "gamma": 78.14}, "sites": [["C", "2i", 0.0013, 0.0491, 0.1493], ["C", "2i", 0.0007, 0.8151, 0.2341], ["C", "2i", 0.0073, 0.5801, 0.721], ["C", "2i", 0.0672, 0.3934, 0.3916], ["C", "2i", 0.1044, 0.4931, 0.1932], ["C", "2i", 0.1577, 0, 0.8931], ["C", "2i", 0.1657, 0.8563, 0.2818], ["C", "2i", 0.1715, 0.9764, 0.239], ["C", "2i", 0.2543, 0.4411, 0.417], ["C", "2i", 0.2925, 0.5416, 0.2174], ["C", "2i", 0.2972, 0.003, 0.5925], ["C", "2i", 0.3168, 0.1465, 0.2637], ["C", "2i", 0.3452, 0.0252, 0.2878], ["C", "2i", 0.3483, 0.6369, 0.0101], ["C", "2i", 0.3657, 0.5139, 0.331], ["C", "2i", 0.4012, 0.6255, 0.1256], ["C", "2i", 0.4551, 0.0489, 0.6384], ["C", "2i", 0.4785, 0.19, 0.3103], ["H", "2i", 0.0001, 0.7329, 0.2651], ["H", "2i", 0.0052, 0.8681, 0.8823], ["H", "2i", 0.0526, 0.5107, 0.1163], ["H", "2i", 0.112, 0.725, 0.546], ["H", "2i", 0.1352, 0.6122, 0.7388], ["H", "2i", 0.1624, 0.0548, 0.5425], ["H", "2i", 0.183, 0.2002, 0.2142], ["H", "2i", 0.2726, 0.9488, 0.9539], ["H", "2i", 0.2756, 0.8029, 0.3438], ["H", "2i", 0.302, 0.186, 0.9116], ["H", "2i", 0.3052, 0.4235, 0.4939], ["H", "2i", 0.4282, 0.1323, 0.6197], ["H", "2i", 0.4568, 0.2731, 0.2919], ["H", "2i", 0.494, 0.5456, 0.3492], ["O", "2i", 0.0363, 0.6787, 0.5208], ["O", "2i", 0.1805, 0.8436, 0.5709], ["O", "2i", 0.3828, 0.2352, 0.9456], ["N", "2i", 0.1589, 0.1157, 0.8533], ["N", "2i", 0.2989, 0.646, 0.9193], ["N", "2i", 0.332, 0.8845, 0.6179], ["N", "2i", 0.4669, 0.31, 0.8508]]}}, "values": {"formation_energy_eV_per_atom": -0.037, "energy_above_hull_meV_per_atom": 328, "cohesive_energy_eV_per_atom": 5.14, "band_gap_eV": 2.21, "gap_is_direct": false, "least_direct_gap_eV": 2.22, "density_g_per_cm3": 1.47, "volume_Å3_per_atom": 9.7, "magnetic_order": "none", "covalent_groups_of_non_metals_per_formula_unit": {"C10H8N2O": 1, "C8H6N2O2": 1}, "dimensions_of_bonding": 0, "is_polar": false, "nearest_neighbours_Å": {"H–O": 0.99, "C–H": 1.08, "C–N": 1.16, "O–N": 1.3, "C–O": 1.35, "C–C": 1.37}, "neighbours": {"C1, C3, C5, C7, C9, C12, C15 and C17": "1 H at 1.08 to 1.09 Å and 2 C at 1.37 to 1.40 Å (C–C–C 120 to 121°)", "C2, C6, C11 and C18": "1 H at 1.08 to 1.09 Å, 1 N at 1.34 to 1.36 Å and 1 C at 1.37 to 1.38 Å (N–C–C 120 to 123°)", "C4": "1 O at 1.35 Å and 2 C at 1.40 Å", "C8, C10 and C13": "3 C at 1.40 to 1.47 Å", "C14": "1 N at 1.16 Å and 1 C at 1.43 Å (N–C–C 178°)", "C16": "1 N at 1.30 Å and 2 C at 1.43 and 1.46 Å", "H1, H2, H3, H5, H6, H7, H8, H9, H11, H12, H13 and H14": "1 C at 1.08 to 1.09 Å", "H4": "1 O at 0.99 Å, facing 1 O at 1.68 Å (O–H···O 154°)", "H10": "1 O at 1.03 Å, facing 1 N at 1.58 Å (O–H···N 175°)", "O1": "1 H at 0.99 Å and 1 C at 1.35 Å", "O2": "1 N at 1.30 Å", "O3": "1 H at 1.03 Å and 1 N at 1.35 Å", "N1": "2 C at 1.34 Å (118° apart)", "N2": "1 C at 1.16 Å", "N3": "1 O at 1.30 Å and 2 C at 1.35 and 1.36 Å", "N4": "1 C at 1.30 Å and 1 O at 1.35 Å (C–N–O 114°)"}, "lowest_mixture_of_other_formulas": [{"formula": "C", "share_of_atoms": 0.436}, {"formula": "NH4CH2O2N", "space_group": "Ibam", "share_of_atoms": 0.282, "formation_energy_eV_per_atom": -0.731, "structure_is_from": "the Materials Project"}, {"formula": "NH3·H2O", "space_group": "Pbca", "share_of_atoms": 0.179, "formation_energy_eV_per_atom": -0.675}, {"formula": "NH3", "space_group": "P2_13", "share_of_atoms": 0.103, "formation_energy_eV_per_atom": -0.365, "structure_is_from": "the Materials Project"}], "energy_above_that_mixture_meV_per_atom": 328}, "measured": ["Measured at 120 K: a = 5.584 Å, b = 12.341 Å, c = 12.622 Å, α = 69.29°, β = 89.33° and γ = 78.14° (CrystEngComm, 2013; COD 7210434). The relaxed volume is 4.8% smaller. In the measured cell, the relaxed fractional coordinates put every atom but H within 0.12 Å of its measured place, and every H within 0.22 Å. A measured place of H is often rough, above all where it was found with X-rays, which hardly see H and put it too near the atom that it is bonded to."], "notes_on_the_results": {"notes": ["DFT reaches this structure both by itself and after a learned potential has taken the relaxation's first steps. No distortion of lower symmetry was looked for, except any that an order of spins or orbitals brings, so the crystal may be unstable against one.", "The strongest bonds, judged by their lengths, form separate C₁₀H₈ON₂ and C₈H₆O₂N₂ groups, and the shortest contact between those is H–N at 1.58 Å. Between atoms other than H it is O–O at 2.60 Å.", "No moments survive from a start with parallel spins.", "The band gap is indirect, from the zone-boundary point k = (0.5, 0.5, 0.5) to the zone-boundary point k = (0.5, 0.5, 0). At their nearest, the two edges' k-points lie 0.27 Å⁻¹ apart. The least direct gap lies at a point near k = (0.48, 0.54, 0.35). Here k is in the reciprocal axes of the conventional cell."]}, "run_times": {"relaxation_and_ground_state": ["The learned potential PET-MAD, first guess at the structure, which DFT may not use (78 atoms): 90 s on 4 vCPUs (AMD EPYC).", "r²SCAN+rVV10 single point, 2 runs (78 atoms, 16 k-points, spin-polarised): 41 to 49 s each on 16 vCPUs (Intel Xeon).", "r²SCAN+rVV10 relaxation, 4 runs (78 atoms): from 18 s (16 k-points, 2 steps) to 1.7 min (16 k-points, 16 steps) on 16 vCPUs, summing to 3.4 min.", "r²SCAN+rVV10 single point with band energies, 3 runs (78 atoms, 16 k-points): from 9 s (bands at 15 k-points) to 65 s (bands at 87 k-points) on 16 vCPUs, summing to 2.0 min.", "Together these used 1.9 vCPU-hours."]}}